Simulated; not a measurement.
{"formula": "Sr3Ge4Si2", "space_group": "C2/m", "property": "Bader charges", "method": {"name": "r²SCAN, with Bader's analysis of the density", "program": "our DFT code", "known_error": "In our tests on over 100 crystals, our DFT code's and VASP's mean charges of an element differed by 0.01 e in the median, and by about 0.3 e at most, in perchlorates, where our DFT code's match a calculation with all the electrons."}, "notes": ["Sites are numbered by element in the order of the structure's list, and are given only where an element's atoms differ by 0.05 e or more.", "A Bader charge is not an oxidation state: in a salt it's usually smaller, and in an alloy it also counts how the atoms share the space.", "Our own script averages the atoms' charges, and gives any maximum of the density on a bond between two like atoms of a non-metal or metalloid to those atoms.", "Electrons between the atoms, as in an electride, count as an atom's unless the density has a maximum there."], "caution": "The crystal's structure or ground state is in some doubt; see the notes after the results.", "values": {"mean_charges_e": {"Sr": 1.38, "Ge": -0.78, "Si": -0.5}, "charges_of_unlike_sites_e": {"Ge1": -0.85, "Ge2": -0.71}, "mean_basin_volumes_Å3": {"Sr": 20.1, "Ge": 28.6, "Si": 25.6}}, "structure": {"cell": {"a": 12.266, "b": 4.012, "c": 9.403, "beta": 102.5}, "sites": [["Sr", "2a", 0, 0, 0], ["Sr", "4i", 0.3438, 0, 0.3392], ["Ge", "4i", 0.0648, 0, 0.3743], ["Ge", "4i", 0.2754, 0, 0.9355], ["Si", "4i", 0.3753, 0, 0.7327]], "relaxed_in": "r²SCAN", "starting_structure": "a calculated one from the Alexandria database"}, "ground_state": {"method": "r²SCAN", "program": "our DFT code", "energy_above_hull_meV_per_atom": 80, "magnetic_order": "none"}, "notes_on_the_results": {"notes": ["The remaining notes are on the crystal's structure and ground state.", "Started from a learned potential's guess instead, DFT relaxes the crystal into another form, with space group C2/m and 25.49 Å³ per atom, which is 22 meV per atom lower, and which the energy above the hull doesn't count."]}, "run_times": {"this_property": ["Our DFT code, r²SCAN single point with Bader charges (9 atoms, 480 k-points): 15 s on 16 vCPUs (AMD EPYC)."]}}